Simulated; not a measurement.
{"formula": "Gd2V2O7", "space_group": "C2", "property": "Bader charges", "method": {"name": "r²SCAN+U (U = 1 eV on V), with Bader's analysis of the density", "program": "our DFT code", "known_error": "In our tests on over 100 crystals, our DFT code's and VASP's mean charges of an element differed by 0.01 e in the median, and by about 0.3 e at most, in perchlorates, where our DFT code's match a calculation with all the electrons."}, "notes": ["Sites are numbered by element in the order of the structure's list, and are given only where an element's atoms differ by 0.05 e or more.", "A Bader charge is not an oxidation state: in a salt it's usually smaller, and in an alloy it also counts how the atoms share the space.", "Our own script averages the atoms' charges, and gives any maximum of the density on a bond between two like atoms of a non-metal or metalloid to those atoms.", "The remaining notes are on the crystal's structure and ground state.", "The crystal's structure is within 0.1 Å of space group C2/m.", "In our tests on oxides, the gap in r²SCAN with a U missed measured ones by 0.5 eV on average, and was about as often too wide as too narrow.", "r²SCAN+U can choose the wrong magnetic order, or give one to a crystal that really has none.", "With a U, an order of the d orbitals can distort a crystal far more than it really does."], "caution": "The crystal's structure or ground state is in some doubt; see the notes after the results.", "values": {"mean_charges_e": {"Gd": 2.2, "V": 2.15, "O": -1.24}, "charges_of_unlike_sites_e": {"O1": -1.12, "O2": -1.27, "O3": -1.25, "O4": -1.26}, "mean_basin_volumes_Å3": {"Gd": 15.4, "V": 8.1, "O": 16.7}}, "structure": {"cell": {"a": 6.91, "b": 9.417, "c": 5.131, "beta": 101.19}, "sites": [["Gd", "2a", 0, 0, 0], ["Gd", "2a", 0, 0.3843, 0], ["V", "4c", 0.236, 0.6909, 0.4077], ["O", "2b", 0, 0.6897, 0.5], ["O", "4c", 0.0931, 0.1941, 0.2782], ["O", "4c", 0.2339, 0.5359, 0.2084], ["O", "4c", 0.236, 0.8526, 0.2179]], "relaxed_in": "r²SCAN+U (U = 1 eV on V)", "starting_structure": "a calculated one from the Alexandria database"}, "ground_state": {"method": "r²SCAN+U", "program": "our DFT code", "energy_above_hull_meV_per_atom": 114, "magnetic_order": "ferrimagnetic", "kind_of_order_is_decided_in_this_method": false}, "notes_on_the_results": {"notes": ["The remaining notes are on the crystal's structure and ground state.", "The crystal's relaxation began in space group C2/m with 11 atoms in the primitive cell, and didn't keep that symmetry.", "Another structure of this formula, one from the Materials Project in space group Fd-3m, lies 53 meV per atom below the crystal.", "The magnetic order is undecided, since the lowest states are too close to rank with confidence.", "The gap depends on the order: in r²SCAN+U and on the same k-points, another state, with opposed spins and no net moment, has a gap that is 0.16 eV wider."]}, "run_times": {"this_property": ["Our DFT code, r²SCAN+U single point with Bader charges (11 atoms, 240 k-points, spin-polarised): 52 s on 16 vCPUs (AMD EPYC)."]}}